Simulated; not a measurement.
{"formula": "CrSbS4", "space_group": "C2/m", "property": "Mössbauer parameters", "of": {"nucleus": "121Sb"}, "method": {"name": "r²SCAN+rVV10", "program": "dft", "known_error": "In our tests its isomer shifts missed 16 measured ones by 0.5 mm/s on average, and its quadrupole couplings missed 83 measured ones of various elements, three of them Sb's, by 10% in the median."}, "notes": ["The parameters are for atoms at rest. Velocities are for the γ ray of 37.13 keV. The coupling is eQVzz, for the ground level's tabulated quadrupole moment Q of −543 mb (Stone, IAEA, INDC(NDS)-0833, 2021).", "The hyperfine field rests on the calculated magnetic order, leaves out its orbital and dipolar parts, and isn't given as a value. At Sb in Pd₂MnSb it was 15% too large (Phys. Rev. C 13, OSTI 7362589).", "The isomer shift is against InSb, from the density at the nucleus by a straight line that is fitted to the measured shifts of 16 sites. In our tests that line put InSb itself at +0.47 mm/s, and not at zero. How well it ranks similar crystals hasn't been tested.", "Spin–orbit coupling is left out, which can move the gradients at and beside Sb. In our tests it moved some heavy elements' by next to nothing, and Bi's in Bi₂Se₃ by over half.", "The gradients are those of the magnetic state, whose order, uneven filling of the orbitals or slight distortion can give a site a gradient or an asymmetry that the structure's symmetry forbids.", "The remaining notes are on the crystal's structure and ground state.", "Without a U, the gap in r²SCAN+rVV10 of a compound with moments on an open d shell can be several times too narrow.", "r²SCAN+rVV10 can choose the wrong magnetic order, or give one to a crystal that really has none."], "structure": {"cell": {"a": 13.066, "b": 3.55, "c": 6.092, "beta": 116.8}, "sites": [["Cr", "2a", 0, 0, 0], ["Sb", "2d", 0, 0.5, 0.5], ["S", "4i", 0.1233, 0, 0.8015], ["S", "4i", 0.3851, 0, 0.7304]], "relaxed_in": "r²SCAN+rVV10", "starting_structure": "a calculated one from the Open Quantum Materials Database"}, "values": {"sites": {"Sb": {"isomer_shift_mm_per_s": 1.77, "quadrupole_coupling_mm_per_s": 3.23, "Vzz_1e21_V_per_m2": -7.36, "asymmetry": 0.22, "Vzz_axis": "towards a neighbouring S", "contact_hyperfine_field_T": null}}}, "ground_state": {"method": "r²SCAN+rVV10", "program": "dft", "energy_above_hull_meV_per_atom": 19, "magnetic_order": "antiferromagnetic"}, "notes_on_the_results": {"notes": ["At Sb the calculation gives a contact hyperfine field of zero.", "By Löwdin's projections, Sb's valence shell holds 1.43 s and 2.45 p electrons, of which the p orbital along the axis of Vzz holds 0.82 electrons, and the two across it 0.81 each on average. These counts move charge from anions to cations, so they compare only between sites with like neighbours, and to about 0.03 electron. In our tests an imbalance of under 0.2 electron followed the gradient poorly. In a few test crystals an s electron was worth about −19 mm/s of shift, and a p electron +1."]}, "run_times": {"this_property": ["r²SCAN+rVV10 single point with electric field gradients (12 atoms, 225 k-points, spin-polarised): 14 s on 16 vCPUs (AMD EPYC).", "r²SCAN+rVV10 single point (12 atoms, 225 k-points, spin-polarised): 16 s on 16 vCPUs (AMD EPYC).", "Together these used 8.0 vCPU-minutes."]}}